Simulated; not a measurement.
{"formula": "Ga5As3Se3", "space_group": "Pmm2", "property": "self-trapping of a carrier as a small polaron", "of": {"carrier": "electron"}, "method": {"name": "r²SCAN+rVV10 supercell at one k-point, searched from several distortions in PBEsol, with the carrier's self-interaction avoided by taking its energy from an orbital of the distorted, neutral cell and its forces from a run with a twentieth of it, and corrected for the cell's size", "program": "VASP 6.6.1, with our DFT code for the permittivities, and pydefect 0.10.1 for the correction", "known_error": "In 34 cases in oxides and halides, of which only three were free holes, it agreed with measurement on whether a carrier traps itself."}, "notes": ["A starting distortion around a single atom was calculated for Ga, and for no other element.", "Only a few of the crystal's bonds and sites were distorted, so a trap elsewhere isn't ruled out."], "caution": "The crystal's structure or ground state is in some doubt; see the notes after the results.", "structure": {"cell": {"a": 3.932, "b": 11.768, "c": 5.62}, "sites": [["Ga", "1a", 0, 0, 0], ["Ga", "2g", 0, 0.3419, 0.0079], ["Ga", "2h", 0.5, 0.1695, 0.5033], ["As", "1c", 0.5, 0, 0.2541], ["As", "2g", 0, 0.1718, 0.7573], ["Se", "1b", 0, 0.5, 0.7553], ["Se", "2h", 0.5, 0.3454, 0.2768]], "relaxed_in": "r²SCAN+rVV10", "starting_structure": "a calculated one, made by putting other elements into a structure from the Materials Project or the Crystallography Open Database and relaxing it with the learned potential PET-OMat"}, "values": {"trapping_energy_eV": 0.0}, "ground_state": {"method": "r²SCAN+rVV10", "program": "our DFT code", "energy_above_hull_meV_per_atom": 7, "magnetic_order": "none"}, "notes_on_the_results": {"notes": ["The supercell has 55 atoms, and its images lie 9.7 Å apart. In that cell, at one mean-value k-point, away from Γ, VASP relaxed four starting distortions with PBEsol, in which none bound the electron, and then the likeliest that hadn't stayed localised with r²SCAN+rVV10. In r²SCAN+rVV10, at that k-point, the undistorted cell's lowest empty orbital is 50% on Ga, 32% on Se and 18% on As, counting only what lies within spheres about the atoms, which would miss much of it if it is s-like.", "No self-trapped electron was found. Held on and around one Ga (one with 1 As and 3 Se neighbours), it costs 0.79 eV more than a free electron at the conduction-band bottom, and is on the verge of spreading out. So the trapping energy is given as 0. A large polaron, wider than the cell, isn't ruled out.", "The remaining notes are on the crystal's structure and ground state.", "At its size, the gap in r²SCAN+rVV10 is typically 20 to 40% too narrow, by our tests, and can be under half the real one."]}, "run_times": {"this_property": ["Our DFT code, r²SCAN single point, 2 runs (11 atoms): 19 s (32 k-points) and 36 s (140 k-points) on 4 vCPUs (AMD EPYC).", "Our DFT code, r²SCAN single point with band energies (11 atoms, 100 k-points, bands at 118 k-points): 21 s on 16 vCPUs (AMD EPYC).", "Our DFT code, r²SCAN single point with band energies (11 atoms, 100 k-points, bands at 26 k-points): 25 s on 4 vCPUs (AMD EPYC).", "Our DFT code, r²SCAN DFPT Γ-point phonons, permittivity and Born charges with their ground state (11 atoms, 100 k-points, further k-points of its own for the field's response): 3.0 min on 16 vCPUs (Intel Xeon).", "pydefect, finite-size charge corrections, 2 runs: 3 s each on 4 vCPUs."]}}